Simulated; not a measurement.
{"formula": "CsCu2Br3", "space_group": "Cmcm", "property": "surface energy and band edges", "of": {"face": "(0 1 0)", "termination": "half a plane of Cu, with 2 Br at 1.42 Å beneath it as cut"}, "method": {"name": "r²SCAN+rVV10 on a slab, with HSE06 for the band edges that are marked so", "program": "dft", "known_error": "In our tests on ten faces, ionisation energies were on average 0.4 eV off in HSE06 and 0.8 in r²SCAN, and up to 1.1 and 1.7 too low (MgO), and seven faces' affinities 0.3 and 0.4 eV off on average, and up to 0.9 and 1.2; the surface energy is untested."}, "notes": ["The cut leaves half of one plane on each side, and a face that ends in a whole plane can have very different values.", "The cut breaks 14.6 Cu–Br (2.45 to 2.51 Å) and 7.3 Cs–Br (4.06 Å) bonds per nm², besides 7.3 Cu–Cu (2.87 Å) contacts, for the two new faces together.", "The slab is bare and stoichiometric. A learned potential (PET-OMat) chose its cut and starting positions, from which r²SCAN+rVV10 relaxed it, with its middle held. A reconstruction may have been missed.", "The remaining notes are on the crystal's structure and ground state.", "r²SCAN binds monovalent Cu in halides too weakly against divalent Cu and the metal, by 0.3 to 0.5 eV for each Cu atom in our tests against measurement. So it makes the real CuCl, CuBr and CuI unstable, and halides with less Cu too stable.", "r²SCAN+rVV10 puts Cu's and Ag's filled d levels too high, so such a compound's gap is typically 1 to 2 eV too narrow, and can close."], "caution": "Some of these results are doubtful; see the notes after them.", "structure": {"cell": {"a": 9.556, "b": 12.222, "c": 5.733}, "sites": [["Cs", "4c", 0, 0.1679, 0.25], ["Cu", "8e", 0.365, 0, 0], ["Br", "4c", 0, 0.6316, 0.25], ["Br", "8g", 0.2201, 0.8839, 0.25]], "relaxed_in": "r²SCAN+rVV10", "starting_structure": "a measured one from the Crystallography Open Database", "slab": {"atoms": 36, "thickness_A": 18.3, "surface_cell": {"a": 5.73, "b": 9.56, "gamma": 90.0}}}, "values": {"surface_energy_J_per_m2": 0.36, "ionisation_energy_eV": 5.15, "electron_affinity_eV": 3.27, "ionisation_energy_hse06_eV": 6.05, "electron_affinity_hse06_eV": 2.97, "gap_at_face_eV": 1.88, "tensile_surface_stress_averaged_over_directions_N_per_m": 0.0, "outer_atoms_move_out_from_slab_middle_A": {"Cu": -0.66}}, "ground_state": {"method": "r²SCAN+rVV10", "program": "dft", "energy_above_hull_meV_per_atom": 1, "magnetic_order": "none"}, "notes_on_the_results": {"notes": ["Relaxing moves Br atoms by up to 1.8 Å, so the values are of a face that has rearranged, and may no longer end as it was cut.", "Another cut of this face gives 0.19 J/m².", "The remaining notes are on the crystal's structure and ground state.", "Its volume ends 5% smaller than in the measured structure from which it began, which is beyond the usual error."]}, "run_times": {"this_property": ["The learned potential PET-OMat, first guess at the structure, which DFT may not use (12 atoms): 8 s on 4 vCPUs (AMD EPYC).", "The learned potential PET-OMat, screening and relaxations of candidate slabs, 3 runs (at most 128 atoms): from 70 s (1 face) to 10 min (12 faces) on 16 vCPUs (AMD EPYC), summing to 13 min.", "r²SCAN+rVV10 relaxation in a fixed cell, 9 runs (cell with vacuum): from 14 s (24 atoms, 6 k-points, 5 steps) to 1.8 min (72 atoms, 4 k-points, 7 steps) on 16 vCPUs (AMD EPYC), summing to 5.0 min.", "r²SCAN+rVV10 single point, 8 runs (cell with vacuum): from 10 s (24 atoms, 12 k-points) to 59 s (72 atoms, 6 k-points) on 16 vCPUs (AMD EPYC), summing to 3.4 min.", "r²SCAN+rVV10 single point, 8 runs: from 10 s (12 atoms, 48 k-points) to 37 s (24 atoms, 12 k-points, cell with vacuum) on 4 vCPUs (AMD EPYC), summing to 3.4 min.", "r²SCAN+rVV10 single point with band energies, 4 runs (cell with vacuum): from 33 s (36 atoms, 12 k-points, bands at 18 k-points) to 2.2 min (72 atoms, 6 k-points, bands at 14 k-points) on 16 vCPUs (AMD EPYC), summing to 4.6 min.", "r²SCAN+rVV10 single point with band energies (12 atoms, 36 k-points, bands at 1 k-point): 8 s on 4 vCPUs (AMD EPYC).", "HSE06 single point, 5 runs: from 17 s (12 atoms, 36 k-points) to 2.9 min (48 atoms, 4 k-points, cell with vacuum) on 16 vCPUs (AMD EPYC), summing to 5.4 min.", "Together these used 8.6 vCPU-hours.", "These runs were for 5 cuts of its faces together."]}}